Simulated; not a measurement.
{"formula": "Ba4PdCu", "space_group": "P2/m", "property": "one free layer's structure and bands, and the energy to peel it off the crystal", "method": {"name": "r²SCAN+rVV10", "program": "dft", "known_error": "In our tests its exfoliation energies lay within the wide scatter of measurements for three crystals and 35% under the one measurement for a fourth, and of gapless layers only graphene has been compared, whose work function it put 0.3 eV too low."}, "notes": ["The layer's values leave out spin–orbit coupling.", "The layer was relaxed with about 14 Å of vacuum between its images, keeping its symmetry, and wasn't tested for distortions or unstable vibrations. Its cell is converged to about 0.3% by its stress, with any steps made between relaxations in fixed cells.", "The space group and the ground state are the bulk crystal's, as are the sizes of the errors in the later notes, though their warnings about the method hold for the layer too."], "caution": "Some of these results are doubtful; see the notes after them.", "structure": {"free_layer": {"layer_group_in_its_standard_setting": "p2/m11", "cell": {"a": 4.647, "b": 8.076, "gamma": 90.0}, "columns": ["element", "x", "y", "height_Å"], "atoms": [["Ba", 0.5, 0.662, -1.666], ["Ba", 0.0, 0.1712, -1.658], ["Ba", 0.0, 0.8288, 1.658], ["Ba", 0.5, 0.338, 1.666], ["Pd", 0.0, 0.5, 0.0], ["Cu", 0.5, 0.0, 0.0]], "relaxed_in": "r²SCAN+rVV10"}, "bulk_crystal": {"cell": {"a": 7.763, "b": 4.611, "c": 8.042, "beta": 110.43}, "sites": [["Ba", "2m", 0.2362, 0, 0.7536], ["Ba", "2n", 0.239, 0.5, 0.241], ["Pd", "1a", 0, 0, 0], ["Cu", "1f", 0, 0.5, 0.5]], "relaxed_in": "r²SCAN+rVV10", "starting_structure": "a calculated one from the Alexandria database"}}, "values": {"exfoliation_energy_meV_per_Å2": 31.8, "exfoliation_energy_meV_per_atom": 196, "layer_band_gap_eV": 0.0, "layer_states_at_fermi_level_per_eV_per_atom": 0.89, "layer_work_function_eV": 2.47, "layer_magnetic_order": null, "layer_thickness_between_outermost_nuclei_Å": 3.33, "layer_strain_when_freed_percent": {"least": 0.4, "greatest": 0.8}, "layer_spacing_in_the_crystal_Å": 7.27, "shortest_contact_between_layers_Å": 4.6}, "ground_state": {"method": "r²SCAN+rVV10", "program": "dft", "energy_above_hull_meV_per_atom": 57, "magnetic_order": "ferromagnetic", "kind_of_order_is_decided_in_this_method": false}, "notes_on_the_results": {"notes": ["Those differ slightly, which adds to the error of any difference between the runs, and can by itself fail a check.", "The crystal's moments died in the free layer, and its values are without them. But its runs passed through a lower state on the way, so it may well be magnetic, and no order is given.", "The shortest contact between the crystal's layers is Ba–Ba, which may be partly a chemical bond, unlike those in the van der Waals crystals of our tests.", "The remaining notes are on the crystal's structure and ground state.", "The magnetic order is undecided, since no order with opposed spins was tried. DFT often gives a metal weak moments that the real one lacks, so this one's may not be real."]}, "run_times": {"this_property": ["r²SCAN+rVV10 single point, 11 runs (6 atoms, 756 k-points, spin-polarised): 45 s to 3.3 min each on 16 vCPUs (AMD EPYC), summing to 17 min.", "r²SCAN+rVV10 single point (6 atoms, 84 k-points, spin-polarised, cell with vacuum): 62 s on 16 vCPUs (AMD EPYC).", "r²SCAN+rVV10 single point (6 atoms, 84 k-points, cell with vacuum): 58 s on 4 vCPUs (AMD EPYC).", "r²SCAN+rVV10 relaxation in a fixed cell, 5 runs (6 atoms, 84 k-points, cell with vacuum): from 50 s (3 steps) to 3.1 min (spin-polarised, 4 steps) on 16 vCPUs (AMD EPYC), summing to 11 min.", "r²SCAN+rVV10 single point with band energies (6 atoms, 84 k-points, bands at 131 k-points, cell with vacuum): 40 s on 16 vCPUs (AMD EPYC).", "Together these used 8.0 vCPU-hours."]}}